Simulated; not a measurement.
{"reaction": "Al(NH2)(NMe2)2 → Al(NMe2)2 + NH2", "what": "Loss of NH2 from amidobis(dimethylamido)aluminium as a radical, in the gas", "ligands": {"NH2": "amido", "NMe2": "dimethylamido"}, "about": "Each species is calculated as one uncharged molecule in vacuum, in its lowest form found, whatever its form in a real solid, liquid or vapour. Molecules are chosen to fill series, and some have never been made.", "series": ["Loss of NH2 from M(NH2)(NMe2)2 as a radical, in the gas", "Loss of X from Al(NMe2)2X as a radical, in the gas", "Loss of NH2 from Al(NH2)Z2 as a radical, in the gas", "Loss of NH2 from Al(NH2)ₙ(NMe2)₃₋ₙ as a radical, in the gas"], "method": {"program": "The DFT code, in Gaussian basis sets, with all electrons and scalar relativity (X2C).", "structures": "Shapes, conformers and spins were searched with the learned potential OrbMol-v2. The lowest few of each spin were then relaxed in PBE0-D3(BJ), which also gave the harmonic vibrations. That used x2c-TZVPPall on C and H, and the energies' basis on other atoms.", "energies": "Single points on those structures, each with a search for lower electronic states, in x2c-TZVPPall (quadruple zeta from K on) with added diffuse functions, and with no counterpoise correction. Open shells are unrestricted, and so is a singlet where that lowers it. Each species has the spin that is lowest in ωB97M-V, which is the main method. ωB97M(2) is a double hybrid.", "CCSD(T)": "On restricted Hartree–Fock orbitals, in x2c-TZVPPall, plus MP2's change on going to x2c-QZVPPall with added diffuse functions. Hf to Hg instead have cc-pwCVTZ-PP and cc-pwCVQZ-PP, with core potentials. The valence is correlated, with any shells just under it, and the rest is frozen. It isn't extrapolated to a complete basis.", "thermal_terms": "An ideal gas at 1 bar, of rigid rotors with PBE0-D3(BJ)'s unscaled harmonic vibrations. The entropy of modes under about 100 cm⁻¹ is damped by Grimme's formula. Only one conformer counts, so entropies and free energies of floppy molecules are rough. All the methods share these terms, and the spin–orbit shift.", "charges_and_bond_orders": "Intrinsic charges and spin populations come from the DFT code's own form of intrinsic atomic orbitals, and bond orders are Wiberg–Mayer indices in similar orbitals.", "spin_orbit_coupling": "Only degenerate radicals' first-order lowering is counted, from their PBE0 orbitals, or for a free atom from the DFT code's built-in PBE atom."}, "check_against_measurements": "This reaction counts as unchecked, as the check had too few cases like it. On 36 measured main-group bond enthalpies (nearly all to H, halogens or alkyls, and none of them to Ga or In), ωB97M-V is off by a mean of 10 kJ/mol (3.1%), and passes the marks that were set beforehand.", "check_of_the_search": "Of 139 random reactions that were searched again, with 2.5 times the effort and other random starts, 0 of 263 species and 2 of 32 saddles came out over 4 kJ/mol lower. The largest fall in a barrier was 41 kJ/mol (13%). The reaction enthalpies moved by a mean of 0.1 kJ/mol (0.04%). That leaves out 1 whose repeat hadn't ended.", "products_less_reactants": {"enthalpy_at_298_K_kJ_per_mol": {"ωB97M-V": 459.3, "PBE0-D3(BJ)": 427.8, "r²SCAN-D4": 420.2, "ωB97M(2)": 449.2, "CCSD(T)": 445.1}, "agreement": "The 5 values agree on its sign. They span 39 kJ/mol, or 9% of ωB97M-V's.", "its_parts_kJ_per_mol": {"ωB97M-V electronic energy": 473.6, "spin–orbit shift": 0.0, "PBE0-D3(BJ) zero-point energy": -18.4, "heating to 298 K": 4.2}, "PBE0-D3(BJ)_entropy_at_298_K_J_per_mol_K": 162, "ωB97M-V_Gibbs_energy_at_1_bar_kJ_per_mol": {"298 K": 411, "500 K": 378, "700 K": 346}, "D3(BJ)_dispersion's_part_of_PBE0's_value_kJ_per_mol": 6.3}, "the_broken_bond_in_PBE0-D3(BJ)": {"ligand": "NH2", "distances_Å": {"Al–N": 1.772}, "bond_order": 0.9, "relaxed_force_constant_N_per_m": 382, "ligand's_intrinsic_charge_e": -0.42, "ligand's_Bader_charge_e": -0.81, "electronic_energy_to_part_the_unrelaxed_fragments_kJ_per_mol": 445, "their_relaxation_afterwards_kJ_per_mol": {"the rest": -1, "the ligand": -4}}, "ceilings_on_the_rate": {"method": "A rough ceiling, as no path was searched: the equilibrium constant, times the rate at which the two products would rejoin if every collision of hard spheres 5 Å across did so, and at most kT/h. A barrier to rejoining, a change of spin or the need to line up makes the real rate lower, perhaps by powers of ten. It's the forward rate alone, in the high-pressure limit, so a small molecule at a reactor's pressure can be far slower, and a surface far faster. The rates aren't checked against measurements, and an error of 10 kJ/mol changes one 8-fold at 300 °C. The methods share their entropies, whose error can be tenfold too, and isn't in the spread.", "200 °C": {"log10_of_the_rate_per_s": {"ωB97M-V": -32.2, "PBE0-D3(BJ)": -28.7, "r²SCAN-D4": -27.9, "ωB97M(2)": -31.1, "CCSD(T)": -30.6}, "spread_across_methods_in_powers_of_ten": 4.3, "in_ωB97M-V": {"set_by": "the products' parting", "ΔH_kJ_per_mol": 458, "log10_of_the_prefactor_of_exp(−ΔH/RT)_per_s": 18.4}}, "300 °C": {"log10_of_the_rate_per_s": {"ωB97M-V": -23.4, "PBE0-D3(BJ)": -20.5, "r²SCAN-D4": -19.9, "ωB97M(2)": -22.5, "CCSD(T)": -22.1}, "spread_across_methods_in_powers_of_ten": 3.6, "in_ωB97M-V": {"set_by": "the products' parting", "ΔH_kJ_per_mol": 457, "log10_of_the_prefactor_of_exp(−ΔH/RT)_per_s": 18.3}}, "400 °C": {"log10_of_the_rate_per_s": {"ωB97M-V": -17.3, "PBE0-D3(BJ)": -14.8, "r²SCAN-D4": -14.2, "ωB97M(2)": -16.5, "CCSD(T)": -16.1}, "spread_across_methods_in_powers_of_ten": 3.0, "in_ωB97M-V": {"set_by": "the products' parting", "ΔH_kJ_per_mol": 456, "log10_of_the_prefactor_of_exp(−ΔH/RT)_per_s": 18.2}}}, "species": [{"species": "Al(NH2)(NMe2)2", "name": "amidobis(dimethylamido)aluminium", "formula": "C4H14AlN3", "spin": "singlet", "starts_relaxed": {"by the learned potential": 32, "by DFT, until clearly higher": 1}, "in_PBE0-D3(BJ)": {"bonds_to_the_centre": [{"ligand": "NH2", "count": 1, "distances_Å": {"Al–N": 1.772}, "bond_order": 0.9, "relaxed_force_constant_N_per_m": 382, "ligand's_intrinsic_charge_e": -0.42}, {"ligand": "NMe2", "count": 2, "distances_Å": {"Al–N": 1.776}, "bond_order": 0.84, "relaxed_force_constant_N_per_m": 377, "ligand's_intrinsic_charge_e": -0.41}], "angles_degrees": {"N–Al–N": [119, 121]}, "centre's_charge_e": {"intrinsic": 1.23, "Bader": 2.44}, "dipole_moment_D": 0.39, "highest_filled_level_eV": -5.87, "orbital_gap_eV": 5.47, "zero_point_energy_kJ_per_mol": 499.7, "entropy_at_298_K_J_per_mol_K": 445, "strongest_harmonic_infrared_bands_[cm⁻¹,km/mol]": [[1031, 273], [1229, 156], [1321, 130], [2968, 455], [2996, 226]], "atoms_Å": "Al 0.000 0.000 0.000; N -1.048 0.384 -1.376; H -1.992 0.059 -1.491; H -0.788 0.960 -2.159; C -2.104 -0.423 1.850; N -0.722 -0.627 1.497; C -0.026 -1.426 2.471; H -2.611 0.194 1.105; H -2.204 0.085 2.820; H -2.652 -1.374 1.928; H -0.507 -2.406 2.608; H 1.005 -1.610 2.164; H 0.001 -0.942 3.458; C 2.646 0.463 0.968; N 1.753 0.248 -0.142; C 2.440 0.298 -1.407; H 3.167 1.428 0.885; H 2.101 0.468 1.914; H 3.420 -0.315 1.031; H 2.920 1.274 -1.575; H 1.749 0.121 -2.234; H 3.231 -0.464 -1.471"}}, {"species": "Al(NMe2)2", "name": "bis(dimethylamido)aluminium", "formula": "C4H12AlN2", "spin": "doublet", "⟨S²⟩_in_ωB97M-V": 0.751, "starts_relaxed": {"by the learned potential": 32, "by DFT, until clearly higher": 1}, "in_PBE0-D3(BJ)": {"bonds_to_the_centre": [{"ligand": "NMe2", "count": 2, "distances_Å": {"Al–N": 1.789}, "bond_order": 0.92, "relaxed_force_constant_N_per_m": 346, "ligand's_intrinsic_charge_e": -0.38}], "angles_degrees": {"N–Al–N": [119]}, "centre's_charge_e": {"intrinsic": 0.76, "Bader": 1.62}, "centre's_intrinsic_spin_population": 0.88, "dipole_moment_D": 0.51, "highest_filled_level_eV": -5.34, "orbital_gap_eV": 3.35, "zero_point_energy_kJ_per_mol": 430.8, "entropy_at_298_K_J_per_mol_K": 413, "strongest_harmonic_infrared_bands_[cm⁻¹,km/mol]": [[1014, 258], [1224, 94], [1308, 84], [2974, 440], [3006, 191]], "atoms_Å": "Al 0.000 0.000 0.000; C 2.377 0.452 -1.540; N 0.941 0.337 -1.484; C 0.338 0.416 -2.792; H 2.821 0.311 -0.553; H 2.694 1.436 -1.914; H 2.813 -0.304 -2.208; H 0.728 -0.359 -3.467; H 0.528 1.388 -3.268; H -0.745 0.286 -2.729; C 1.670 1.468 1.812; N 0.688 0.434 1.593; C 0.233 -0.155 2.828; H 1.286 2.247 2.487; H 1.945 1.953 0.874; H 2.588 1.070 2.267; H 1.053 -0.650 3.368; H -0.194 0.598 3.506; H -0.538 -0.907 2.640"}}, {"species": "NH2", "name": "aminyl radical", "formula": "H2N", "smiles": "[NH2]", "spin": "doublet", "⟨S²⟩_in_ωB97M-V": 0.753}], "run_times": ["search over shapes, conformers and spins, with the learned potential OrbMol-v2, 3 runs (3 to 22 atoms): 13 to 180 s each on 4 vCPUs (AMD EPYC).", "PBE0-D3(BJ) relaxations and vibrations, in the DFT code, 2 runs (19 to 22 atoms): 102 to 115 s each on 8 vCPUs (AMD EPYC).", "single points in four functionals, with PBE0's charges and bond orders, in the DFT code, 2 runs (19 to 22 atoms): 70 to 87 s each on 8 vCPUs (AMD EPYC).", "PBE0-D3(BJ) relaxations and vibrations, in the DFT code (3 atoms): 11 s on 4 vCPUs (AMD EPYC).", "single points in four functionals, with PBE0's charges and bond orders, in the DFT code (3 atoms): 13 s on 4 vCPUs (AMD EPYC).", "CCSD(T) in a triple-zeta basis, and MP2 in a quadruple-zeta one, in the DFT code (22 atoms): 272 s on 32 vCPUs (AMD EPYC).", "CCSD(T) in a triple-zeta basis, and MP2 in a quadruple-zeta one, in the DFT code (19 atoms): 989 s on 16 vCPUs (AMD EPYC).", "CCSD(T) in a triple-zeta basis, and MP2 in a quadruple-zeta one, in the DFT code (3 atoms): 6 s on 4 vCPUs (AMD EPYC).", "PBE0-D3(BJ) single points of the two unrelaxed fragments, in the DFT code (19 atoms): 7 s on 4 vCPUs (AMD EPYC)."]}